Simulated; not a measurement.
{"formula": "PbCrO4", "space_group": "P2_1/c", "property": "an insulator's quasiparticle gap, as photoemission measures it", "method": {"name": "G₀W₀, starting from the crystal as relaxed in r²SCAN", "program": "dft", "settings": {"start": "r²SCAN"}, "as_run": ["G₀W₀ from r²SCAN, by the DFT code, on the structure that r²SCAN relaxed in the DFT code, with the screening's full dependence on frequency and without spin–orbit coupling or phonons."], "by_quantity": ["band gap, least direct gap: G₀W₀ from r²SCAN"], "in_general": "One step of many-body perturbation theory corrects a starting functional's band edges for screened exchange and correlation. Excitons, phonons and spin–orbit coupling, which usually lower absorption edges, are left out. Started from r²SCAN it averaged 0.1 eV above 24 simple solids' measured gaps, and started from HSE06 0.3, scattering by 0.2. Those tests extrapolated the basis, where this calculation takes the DFT code's correction for it, and their errors needn't hold where compact d or f levels form a band edge. The DFT code calculates the quasiparticle levels. Our own scripts extrapolate them in k-points, apply the DFT code's correction for the incomplete basis, interpolate the corrections onto the crystal's denser bands, and for heavy atoms may estimate spin–orbit coupling from its effect in r²SCAN."}, "notes": ["G₀W₀ from r²SCAN, by the DFT code, on the structure that r²SCAN relaxed in the DFT code, with the screening's full dependence on frequency and without spin–orbit coupling or phonons."], "caution": "Some of these results are doubtful; see the notes after them.", "structure": {"cell": {"a": 6.805, "b": 7.437, "c": 8.741, "beta": 127.18}, "sites": [["Pb", "4e", 0.1803, 0.1406, 0.2825], ["Cr", "4e", 0.3206, 0.6649, 0.2013], ["O", "4e", 0.1437, 0.6556, 0.6267], ["O", "4e", 0.1936, 0.509, 0.2486], ["O", "4e", 0.3472, 0.5995, 0.0333], ["O", "4e", 0.3983, 0.2113, 0.1125]], "relaxed_in": "r²SCAN", "starting_structure": "a measured one from the Crystallography Open Database"}, "values": {"band_gap_by_G₀W₀_from_r²SCAN_in_eV": 3.25, "least_direct_gap_by_G₀W₀_from_r²SCAN_in_eV": 3.31, "excess_of_the_least_direct_gap_over_the_band_gap_by_G₀W₀_from_r²SCAN_in_eV": 0.06}, "notes_on_the_results": {"notes": ["Band gap by G₀W₀: 3.25 eV, indirect, from a point near k = (0.45, 0, −0.29) to the zone-boundary point k = (0.5, 0, 0). At their nearest, the two edges' k-points lie 0.30 Å⁻¹ apart. The least direct gap is 3.31 eV, at the zone-boundary point k = (0.5, 0, 0). Here k is in the reciprocal axes of the conventional cell.", "In r²SCAN, G₀W₀'s two edge states lie 2.05 eV apart. The quasiparticles' weights Z are 0.75 at the top and 0.73 at the bottom.", "Convergence: 20 k-points, with the screening and the empty bands cut off at 100 eV, give an unconverged 3.61 eV between the final edge states. Extrapolating the mesh, from 8 and 20 points, changes that by −0.02 eV. The DFT code's own correction for the incomplete basis, taken from two further runs on that finer mesh, one without it and one with it and with the program's own choice of bands and screening cutoff, changes those states' separation by −0.34 eV. An edge lies between the mesh's points, where the correction is interpolated. The numerical error is about ±0.25 eV, mostly from the basis. That error's share from the basis isn't measured for this crystal, but is taken as 40% of the correction, and at least 0.25 eV.", "The compact d levels of Cr converge very slowly with the basis in GW, so where they form a band edge, the gap rests on the DFT code's correction for that basis, and may be off by a few tenths of an eV. But its accuracy isn't established for Cr, where the error may be larger. Spin–orbit coupling narrows r²SCAN's gap by 0.07 eV, and with its effect on each edge G₀W₀ would give about 3.18 eV."], "on_the_method": {"caveats": ["The compact d levels of Cr converge very slowly with the basis in GW, so where they form a band edge, the gap rests on the DFT code's correction for that basis, and may be off by a few tenths of an eV. But its accuracy isn't established for Cr, where the error may be larger.", "An edge lies between the mesh's points, where the correction is interpolated. The numerical error is about ±0.25 eV, mostly from the basis. That error's share from the basis isn't measured for this crystal, but is taken as 40% of the correction, and at least 0.25 eV."], "uncertainty_of_the_calculation": {"band gap": "0.25 eV"}}}, "run_times": {"this_calculation": ["G₀W₀@r²SCAN quasiparticle energies with their ground state, 2 runs (24 atoms, 904 bands, 100 eV screening cutoff): 4.0 min (2×2×2 k-mesh) and 11 min (20 k-points) on 16 vCPUs (AMD EPYC).", "G₀W₀@r²SCAN quasiparticle energies without the basis correction, with their ground state (24 atoms, 20 k-points, 904 bands, 100 eV screening cutoff): 46 s on 16 vCPUs (Intel Xeon).", "G₀W₀@r²SCAN quasiparticle energies with the basis correction, with their ground state (24 atoms, 20 k-points, 597 bands, 101 eV screening cutoff): 49 s on 16 vCPUs (Intel Xeon).", "r²SCAN single point with band energies, 2 runs (24 atoms, 36 k-points): 16 s (bands at 5 k-points) and 23 s (bands at 2 k-points) on 4 vCPUs.", "r²SCAN+SOC single point with band energies (24 atoms, 36 k-points, with a search for the band edges over many further k-points): 17 min on 16 vCPUs (Intel Xeon).", "Together these used 8.9 vCPU-hours."]}}